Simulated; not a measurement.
{"formula": "AgCl", "space_group": "Fm-3m", "property": "the electronic and static permittivities, Born charges and optical vibrations at Γ", "method": {"name": "the dielectric response, starting from the crystal as relaxed in HSEsol", "program": "our DFT code", "run_in": "HSEsol", "as_run": ["Our DFT code calculated the response to a field and the vibrations at Γ by perturbation theory in HSEsol, for the relaxed crystal."], "by_quantity": ["birefringence: HSEsol, of the electrons alone, at long wavelengths; in size", "refractive index: HSEsol, of the electrons alone, at long wavelengths"], "in_general": "Perturbation theory gives the electronic permittivity and, except in most magnets, the Born charges. Where it can't take the ground state's functional, another stands in. Harmonic vibrations give the ions' part. Against measurements, r²SCAN's electronic permittivity was typically 5% off (HSE06's 2%), at worst 31% high or 66% low, and the top frequency 3%. Across 120 crystals, r²SCAN's static permittivity was typically 4% off below 20, and 21% above. Our DFT code gives the electrons' response and force constants. A repeat uses VASP. Our own scripts take slopes where runs give only forces or Berry phases, impose symmetry and sum rules, find the modes, and apply Gonze and Lee's formulas."}, "notes": ["Our DFT code calculated the response to a field and the vibrations at Γ by perturbation theory in HSEsol, for the relaxed crystal."], "values": {"electronic_permittivity": 4.4, "static_permittivity": 11.7, "refractive_index": 2.098, "birefringence": 0, "lowest_optical_vibration_at_Γ_in_cm⁻¹": 112, "highest_vibration_at_Γ_without_the_longitudinal_shift_in_cm⁻¹": 112, "highest_vibration_at_Γ_with_the_longitudinal_shift_in_cm⁻¹": 183}, "structure": {"cell": {"a": 5.483}, "sites": [["Ag", "4a", 0, 0, 0], ["Cl", "4b", 0.5, 0.5, 0.5]], "relaxed_in": "HSEsol", "starting_structure": "a measured one from the Crystallography Open Database"}, "notes_on_the_results": {"notes": ["Electronic permittivity ε∞, with the ions held: 4.40. Well below the gap and above the vibrations, the mean gives a refractive index of 2.098.", "Born charges in e, as means over directions: Ag +1.43, Cl −1.43.", "Static permittivity, with the ions free and the cell held: 11.7. The ions' part comes from the vibration at 112 cm⁻¹, whose kinetic energy is 75% Cl and 25% Ag.", "Optical vibrations at Γ, without the longitudinal shift, in cm⁻¹: 112* (×3). Those marked * are infrared-active. With the field that a long polar wave brings, the highest frequency in any direction is 183 cm⁻¹."]}, "run_times": {"this_calculation": ["Our DFT code, HSEsol DFPT Γ-point phonons with their ground state (2 atoms, 6×6×6 k-mesh): 16 s on 16 vCPUs (Intel Xeon).", "Our DFT code, HSEsol single point (2 atoms, 4×4×4 k-mesh): 2 s on 16 vCPUs (Intel Xeon).", "Our DFT code, HSEsol DFPT permittivity and Born charges with their ground state (2 atoms, 4×4×4 k-mesh, 4×4×4 k-mesh for the field's response in a reduced basis, 3×3×3 k-mesh for the exact exchange in that response): 15 s on 16 vCPUs (Intel Xeon).", "Together these used 8.8 vCPU-minutes."]}}